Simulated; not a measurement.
{"formula": "Sc5Cl8", "space_group": "C2/m", "property": "magnetic moments under pressure", "method": {"name": "r²SCAN+rVV10, from cells of slightly less and more volume with the shape and atoms relaxed, at 0 K", "program": "dft", "known_error": "In our tests of r²SCAN on three strongly magnetic metals, the net moment's fall with pressure was within 12% of the measured one in two of them, but three times too small in YFe₂, and in 29 crystals whose d ln m/d ln V was 1 or more, another meta-GGA found no magnetic order in half, and typically differed by a factor of two in the rest."}, "notes": ["The remaining notes are on the crystal's structure and ground state.", "Without a U, r²SCAN+rVV10 can turn an insulating oxide or halide with moments into a metal.", "r²SCAN+rVV10 can give a metal moments that are too large, or that the real one lacks, and can choose the wrong order."], "caution": "The crystal's structure or ground state is in some doubt; see the notes after the results.", "structure": {"cell": {"a": 18.295, "b": 3.551, "c": 13.207, "beta": 134.86}, "sites": [["Sc", "2a", 0, 0, 0], ["Sc", "4i", 0.1239, 0, 0.6312], ["Sc", "4i", 0.4862, 0, 0.6516], ["Cl", "4i", 0.0278, 0, 0.2198], ["Cl", "4i", 0.3029, 0, 0.4239], ["Cl", "4i", 0.3247, 0, 0.1817], ["Cl", "4i", 0.3638, 0, 0.8867]], "relaxed_in": "r²SCAN+rVV10", "starting_structure": "a calculated one from the Materials Project"}, "values": {"log_moment_slope_with_log_volume": 1.09, "hydrostatic_bulk_modulus_GPa": 26.7}, "ground_state": {"method": "r²SCAN+rVV10", "program": "dft", "energy_above_hull_meV_per_atom": 4, "magnetic_order": "antiferromagnetic"}, "notes_on_the_results": {"notes": ["With 2% less and more volume (steps of 0.02 in ln V), and the shape and atoms relaxed, in the same magnetic order, the pressure changes by +0.58 and −0.48 GPa, which is a bulk modulus of 26.7 GPa. Each 1% of volume changes a by 0.43%, b by 0.13% and c by 0.36%, and the angles too.", "The integral of the spin density's size, which is 0.05 μB per atom, changes by −1.98% when squeezed and by +2.39% when stretched, so d ln m/d ln V is 1.09.", "The remaining notes are on the crystal's structure and ground state.", "In its magnetic order, a distortion shifts atoms by up to 0.08 Å, which is averaged out in the structure that is given."]}, "run_times": {"this_property": ["r²SCAN+rVV10 relaxation in a fixed cell, 11 runs (52 atoms, 96 k-points, spin-polarised): from 55 min (3 steps) to 3.0 h (12 steps) on 16 vCPUs (AMD EPYC), summing to 19 h."]}}